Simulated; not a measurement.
{"series": "Capture at the (0/-1) level of H_i in Hf₀.₅Zr₀.₅O₂ in hafnia's polar orthorhombic form, with Hf and Zr in alternate (001) planes, alone and with a neighbouring defect", "what_changes": "the neighbour", "about": "These values are gathered from the members' own records, and the series may have further members that aren't given here. A pair of members is compared in the methods that have both. The methods disagree on it if two put it in opposite orders, each by more than any stated margin, and it's otherwise too close to tell if one is within that margin. Signs are counted likewise. A percentage is null where the mean size is within the margin. Agreement between methods doesn't show that they're right.", "quantities": [{"quantity": "the level above the valence band, in eV", "methods_and_checks": ["DFT, in supercells of 120 to 224 sites, with the screened hybrid HSE06, r²SCAN with 1/ε∞ of exact exchange (DD-r²SCAN), the middle-range hybrid HISS and plain r²SCAN. Each has its own band edges and its own curves, along the line between the two charges' minima. A small v is a vacancy. HSE06's levels passed their lab check, missing 55 measured ones, mostly in Si, Ge and GaN, by 0.13 eV on average (10% of the gap), while HISS's and r²SCAN's failed it. HSE06's differences within a host missed by 0.14 eV, nearly their own mean size, its only three in oxides were about 0.4 eV too shallow, and no gate oxide or silicon nitride was checked."], "members": [{"member": "H_i", "note": "0 is never the stable charge. Its own record has further notes.", "HSE06": 2.76, "DD-r²SCAN": 3.1, "HISS": 3.33, "r²SCAN": 1.99}, {"member": "v_Hf–H_i", "HSE06": 1.65, "DD-r²SCAN": 1.98, "HISS": 2.15, "r²SCAN": 0.87}, {"member": "v_O–H_i", "note": "It lies on site 3 of O's 4 kinds (2 Hf and 2 Zr at a mean 2.19 Å in the crystal). 0 is never the stable charge. Its own record has further notes.", "HSE06": 4.77, "DD-r²SCAN": 5.18, "HISS": 5.46, "r²SCAN": 3.99}, {"member": "v_Zr–H_i", "HSE06": 1.6, "DD-r²SCAN": 1.93, "HISS": 2.11, "r²SCAN": 0.83}, {"member": "H_i–H_i", "note": "-1 is never the stable charge. Its own record has further notes.", "HSE06": 5.17, "DD-r²SCAN": 5.57, "HISS": 5.95, "r²SCAN": 4.25}, {"member": "H_i–O_i", "note": "0 is never the stable charge.", "HSE06": 1.37, "DD-r²SCAN": 1.73, "HISS": 1.84, "r²SCAN": 0.68}, {"member": "F_O–H_i", "note": "It lies on site 1 of O's 4 kinds (1 Hf and 2 Zr at a mean 2.11 Å in the crystal). -1 is never the stable charge.", "HSE06": 5.19, "DD-r²SCAN": 5.54, "HISS": 5.8, "r²SCAN": 4.33}, {"member": "Al_Hf–H_i", "note": "-1 is never the stable charge. Its own record has further notes.", "HSE06": 5.44, "DD-r²SCAN": 5.83, "HISS": 6.1}, {"member": "Al_Zr–H_i", "note": "-1 is never the stable charge. It's outside the gap in r²SCAN.", "HSE06": 5.38, "DD-r²SCAN": 5.77, "HISS": 6.06, "r²SCAN": 4.53}, {"member": "Si_Hf–H_i", "note": "0 is never the stable charge. Its own record has further notes.", "HSE06": 2.38, "DD-r²SCAN": 2.76, "HISS": 2.95, "r²SCAN": 1.62}, {"member": "Sc_Hf–H_i", "note": "-1 is never the stable charge. Its own record has further notes. It's outside the gap in r²SCAN.", "HSE06": 5.43, "DD-r²SCAN": 5.83, "HISS": 6.17, "r²SCAN": 4.56}, {"member": "Sr_Hf–H_i", "note": "0 is never the stable charge.", "HSE06": 0.9, "DD-r²SCAN": 1.28, "HISS": 1.37, "r²SCAN": 0.27}, {"member": "Y_Hf–H_i", "note": "-1 is never the stable charge. Its own record has further notes. It's outside the gap in r²SCAN.", "HSE06": 5.39, "DD-r²SCAN": 5.77, "HISS": 6.13, "r²SCAN": 4.51}, {"member": "Y_Zr–H_i", "note": "-1 is never the stable charge. Its own record has further notes. It's outside the gap in r²SCAN.", "HSE06": 5.44, "DD-r²SCAN": 5.83, "HISS": 6.17, "r²SCAN": 4.57}, {"member": "La_Hf–H_i", "note": "-1 is never the stable charge.", "HSE06": 5.32, "DD-r²SCAN": 5.7, "HISS": 6.06, "r²SCAN": 4.44}, {"member": "La_Zr–H_i", "note": "-1 is never the stable charge. Its own record has further notes. It's outside the gap in r²SCAN.", "HSE06": 5.39, "DD-r²SCAN": 5.8, "HISS": 6.09, "r²SCAN": 4.54}, {"member": "Ta_Hf–H_i", "note": "Its own record has further notes.", "HSE06": 4.81, "DD-r²SCAN": 5.14, "HISS": 5.36, "r²SCAN": 4.07}], "agreement": {"margin": 0.03, "all methods": {"on_each_member's_sign": {"agree": 17, "disagree": 0}, "on_each_pair's_order": {"agree": 121, "disagree": 2, "too_close_to_tell": 13}}, "DD-r²SCAN against HSE06": {"on_each_member's_sign": {"agree": 17, "disagree": 0}, "on_each_pair's_order": {"agree": 125, "too_close_to_tell": 10}, "mean_difference": 0.374, "mean_absolute_difference_as_percent_of_the_mean_size": 9.3, "mean_absolute_difference_in_changes_between_members_as_percent_of_their_mean_size": 1.7}, "HISS against HSE06": {"on_each_member's_sign": {"agree": 17, "disagree": 0}, "on_each_pair's_order": {"agree": 124, "too_close_to_tell": 11}, "mean_absolute_difference_as_percent_of_the_mean_size": 15.7, "mean_absolute_difference_in_changes_between_members_as_percent_of_their_mean_size": 6.6}, "r²SCAN against HSE06": {"on_each_member's_sign": {"agree": 16, "disagree": 0}, "on_each_pair's_order": {"agree": 112, "disagree": 0, "too_close_to_tell": 8}, "mean_difference": -0.806, "mean_absolute_difference_as_percent_of_the_mean_size": 20.5, "mean_absolute_difference_in_changes_between_members_as_percent_of_their_mean_size": 4.7}}}, {"quantity": "the mean of the two charges' relaxation energies, in eV", "methods_and_checks": ["DFT, in supercells of 120 to 224 sites, with the screened hybrid HSE06, r²SCAN with 1/ε∞ of exact exchange (DD-r²SCAN), the middle-range hybrid HISS and plain r²SCAN. Each has its own band edges and its own curves, along the line between the two charges' minima. A small v is a vacancy. These missed their lab check: 20 in HSE06, mostly in GaN, were too large by 0.17 eV on average (53% of their mean), as an offset and not a factor, though changes within a host were good to 28%."], "members": [{"member": "H_i", "note": "0 is never the stable charge. Its own record has further notes.", "HSE06": 2.63, "DD-r²SCAN": 2.74, "HISS": 2.97}, {"member": "v_Hf–H_i", "note": "r²SCAN's rests on an extended curve.", "DD-r²SCAN": 1.55, "HISS": 1.65, "r²SCAN": 1.23}, {"member": "v_O–H_i", "note": "It lies on site 3 of O's 4 kinds (2 Hf and 2 Zr at a mean 2.19 Å in the crystal). 0 is never the stable charge. Its own record has further notes.", "DD-r²SCAN": 1.02, "r²SCAN": 0.88}, {"member": "v_Zr–H_i", "note": "r²SCAN's rests on an extended curve.", "HSE06": 1.52, "DD-r²SCAN": 1.56, "HISS": 1.66, "r²SCAN": 1.23}, {"member": "H_i–H_i", "note": "-1 is never the stable charge. Its own record has further notes. HSE06's, DD-r²SCAN's and HISS's rest on an extended curve.", "HISS": 1.11}, {"member": "H_i–O_i", "note": "0 is never the stable charge. r²SCAN's rests on an extended curve.", "HSE06": 1.52, "DD-r²SCAN": 1.56, "HISS": 1.67, "r²SCAN": 1.27}, {"member": "F_O–H_i", "note": "It lies on site 1 of O's 4 kinds (1 Hf and 2 Zr at a mean 2.11 Å in the crystal). -1 is never the stable charge. HSE06's, DD-r²SCAN's, HISS's and r²SCAN's rest on an extended curve.", "HSE06": 0.89, "HISS": 0.99, "r²SCAN": 0.84}, {"member": "Al_Hf–H_i", "note": "-1 is never the stable charge. Its own record has further notes. HSE06's, DD-r²SCAN's and HISS's rest on an extended curve.", "DD-r²SCAN": 0.93, "HISS": 0.96}, {"member": "Al_Zr–H_i", "note": "-1 is never the stable charge. HSE06's, DD-r²SCAN's, HISS's and r²SCAN's rest on an extended curve.", "DD-r²SCAN": 1.06, "HISS": 1.05}, {"member": "Si_Hf–H_i", "note": "0 is never the stable charge. Its own record has further notes. r²SCAN's rests on an extended curve.", "HSE06": 2.47, "DD-r²SCAN": 2.62, "HISS": 2.84, "r²SCAN": 2.21}, {"member": "Sc_Hf–H_i", "note": "-1 is never the stable charge. Its own record has further notes. HSE06's, DD-r²SCAN's, HISS's and r²SCAN's rest on an extended curve.", "HSE06": 0.98, "HISS": 1.06}, {"member": "Sr_Hf–H_i", "note": "0 is never the stable charge. HSE06's, DD-r²SCAN's and r²SCAN's rest on an extended curve.", "HSE06": 1.44, "DD-r²SCAN": 1.5, "HISS": 1.59}, {"member": "Y_Hf–H_i", "note": "-1 is never the stable charge. Its own record has further notes. HSE06's, DD-r²SCAN's, HISS's and r²SCAN's rest on an extended curve.", "DD-r²SCAN": 1.18, "HISS": 1.16}, {"member": "Y_Zr–H_i", "note": "-1 is never the stable charge. Its own record has further notes. HSE06's, DD-r²SCAN's, HISS's and r²SCAN's rest on an extended curve.", "HSE06": 1.05, "HISS": 1.11}, {"member": "La_Hf–H_i", "note": "-1 is never the stable charge. HSE06's, DD-r²SCAN's, HISS's and r²SCAN's rest on an extended curve."}, {"member": "La_Zr–H_i", "note": "-1 is never the stable charge. Its own record has further notes. HSE06's, DD-r²SCAN's, HISS's and r²SCAN's rest on an extended curve.", "HSE06": 0.9, "HISS": 0.96}, {"member": "Ta_Hf–H_i", "note": "Its own record has further notes. r²SCAN's rests on an extended curve.", "HISS": 0.97, "r²SCAN": 0.73}]}, {"quantity": "the classical barrier to capturing an electron, in eV, where the level is in the gap and the curves give one under 2.5", "methods_and_checks": ["DFT, in supercells of 120 to 224 sites, with the screened hybrid HSE06, r²SCAN with 1/ε∞ of exact exchange (DD-r²SCAN), the middle-range hybrid HISS and plain r²SCAN. Each has its own band edges and its own curves, along the line between the two charges' minima. A small v is a vacancy. These missed their lab check: half of 16 in HSE06 were 0.12 to 2.3 eV where the measured activation energy is under 0.09, so a high one doesn't show that the real capture is slow."], "members": [{"member": "H_i", "note": "0 is never the stable charge. Its own record has further notes."}, {"member": "v_Hf–H_i"}, {"member": "v_O–H_i", "note": "It lies on site 3 of O's 4 kinds (2 Hf and 2 Zr at a mean 2.19 Å in the crystal). 0 is never the stable charge. Its own record has further notes. DD-r²SCAN's rests on an extended curve.", "HSE06": 0.0, "DD-r²SCAN": 0.01, "HISS": 0.0, "r²SCAN": 0.05}, {"member": "v_Zr–H_i"}, {"member": "H_i–H_i", "note": "-1 is never the stable charge. Its own record has further notes. HSE06's, DD-r²SCAN's and HISS's rest on an extended curve.", "DD-r²SCAN": 0.03}, {"member": "H_i–O_i", "note": "0 is never the stable charge. HSE06's rests on an extended curve."}, {"member": "F_O–H_i", "note": "It lies on site 1 of O's 4 kinds (1 Hf and 2 Zr at a mean 2.11 Å in the crystal). -1 is never the stable charge. HSE06's, DD-r²SCAN's, HISS's and r²SCAN's rest on an extended curve.", "HSE06": 0.06, "DD-r²SCAN": 0.0, "HISS": 0.02}, {"member": "Al_Hf–H_i", "note": "-1 is never the stable charge. Its own record has further notes. HSE06's and DD-r²SCAN's rest on an extended curve.", "DD-r²SCAN": 0.04, "HISS": 0.08}, {"member": "Al_Zr–H_i", "note": "-1 is never the stable charge. HSE06's and DD-r²SCAN's rest on an extended curve.", "DD-r²SCAN": 0.05, "HISS": 0.09}, {"member": "Si_Hf–H_i", "note": "0 is never the stable charge. Its own record has further notes.", "HISS": 0.08, "r²SCAN": 0.01}, {"member": "Sc_Hf–H_i", "note": "-1 is never the stable charge. Its own record has further notes. HSE06's, DD-r²SCAN's and HISS's rest on an extended curve.", "DD-r²SCAN": 0.06}, {"member": "Sr_Hf–H_i", "note": "0 is never the stable charge."}, {"member": "Y_Hf–H_i", "note": "-1 is never the stable charge. Its own record has further notes. HSE06's, DD-r²SCAN's and HISS's rest on an extended curve.", "DD-r²SCAN": 0.07}, {"member": "Y_Zr–H_i", "note": "-1 is never the stable charge. Its own record has further notes. HSE06's, DD-r²SCAN's and HISS's rest on an extended curve.", "DD-r²SCAN": 0.07}, {"member": "La_Hf–H_i", "note": "-1 is never the stable charge. HSE06's, DD-r²SCAN's, HISS's and r²SCAN's rest on an extended curve.", "DD-r²SCAN": 0.05}, {"member": "La_Zr–H_i", "note": "-1 is never the stable charge. Its own record has further notes. HSE06's and DD-r²SCAN's rest on an extended curve.", "DD-r²SCAN": 0.04, "HISS": 0.08}, {"member": "Ta_Hf–H_i", "note": "Its own record has further notes. DD-r²SCAN's, HISS's and r²SCAN's rest on an extended curve.", "HSE06": 0.0, "DD-r²SCAN": 0.03, "HISS": 0.01, "r²SCAN": 0.03}]}, {"quantity": "the classical barrier to capturing a hole, in eV, where the level is in the gap and the curves give one under 2.5", "methods_and_checks": ["DFT, in supercells of 120 to 224 sites, with the screened hybrid HSE06, r²SCAN with 1/ε∞ of exact exchange (DD-r²SCAN), the middle-range hybrid HISS and plain r²SCAN. Each has its own band edges and its own curves, along the line between the two charges' minima. A small v is a vacancy. These missed their lab check: half of 16 in HSE06 were 0.12 to 2.3 eV where the measured activation energy is under 0.09, so a high one doesn't show that the real capture is slow."], "members": [{"member": "H_i", "note": "0 is never the stable charge. Its own record has further notes."}, {"member": "v_Hf–H_i", "note": "HSE06's, DD-r²SCAN's, HISS's and r²SCAN's rest on an extended curve.", "HSE06": 0.01, "DD-r²SCAN": 0.05, "HISS": 0.05, "r²SCAN": 0.01}, {"member": "v_O–H_i", "note": "It lies on site 3 of O's 4 kinds (2 Hf and 2 Zr at a mean 2.19 Å in the crystal). 0 is never the stable charge. Its own record has further notes. HSE06's is over 2.5."}, {"member": "v_Zr–H_i", "note": "HSE06's, DD-r²SCAN's, HISS's and r²SCAN's rest on an extended curve.", "HSE06": 0.01, "DD-r²SCAN": 0.04, "HISS": 0.04, "r²SCAN": 0.01}, {"member": "H_i–H_i", "note": "-1 is never the stable charge. Its own record has further notes. HSE06's is over 2.5."}, {"member": "H_i–O_i", "note": "0 is never the stable charge. DD-r²SCAN's and r²SCAN's rest on an extended curve.", "HSE06": 0.0, "DD-r²SCAN": 0.03, "HISS": 0.02, "r²SCAN": 0.04}, {"member": "F_O–H_i", "note": "It lies on site 1 of O's 4 kinds (1 Hf and 2 Zr at a mean 2.11 Å in the crystal). -1 is never the stable charge. HSE06's is over 2.5."}, {"member": "Al_Hf–H_i", "note": "-1 is never the stable charge. Its own record has further notes. HSE06's is over 2.5."}, {"member": "Al_Zr–H_i", "note": "-1 is never the stable charge. HSE06's is over 2.5."}, {"member": "Si_Hf–H_i", "note": "0 is never the stable charge. Its own record has further notes. HISS's and r²SCAN's rest on an extended curve. In HSE06 the carrier moves to other atoms on the way to the valence band, and the curves follow it.", "HSE06": 0.04, "HISS": 0.06, "r²SCAN": 0.0}, {"member": "Sc_Hf–H_i", "note": "-1 is never the stable charge. Its own record has further notes. HSE06's is over 2.5."}, {"member": "Sr_Hf–H_i", "note": "0 is never the stable charge. HSE06's, DD-r²SCAN's and r²SCAN's rest on an extended curve.", "HSE06": 0.03, "DD-r²SCAN": 0.0, "HISS": 0.0}, {"member": "Y_Hf–H_i", "note": "-1 is never the stable charge. Its own record has further notes. HSE06's is over 2.5."}, {"member": "Y_Zr–H_i", "note": "-1 is never the stable charge. Its own record has further notes. HSE06's is over 2.5."}, {"member": "La_Hf–H_i", "note": "-1 is never the stable charge. HSE06's is over 2.5."}, {"member": "La_Zr–H_i", "note": "-1 is never the stable charge. Its own record has further notes. HSE06's is over 2.5."}, {"member": "Ta_Hf–H_i", "note": "Its own record has further notes. HSE06's is over 2.5."}]}]}